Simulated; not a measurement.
{"formula": "LaCuSn", "space_group": "P6_3/mmc", "property": "phonon-limited electrical resistivity", "method": {"name": "Harmonic phonons and their coupling to the electrons by linear response in r²SCAN, without spin–orbit coupling, and then the Boltzmann equation, whose result our own script scales to the converged plasma energy", "program": "dft", "known_error": "In our tests it gave 0.35 to 1.6 times the measured resistivities of 37 compounds, and typically 0.85 times."}, "notes": ["The mesh of phonons stands for a supercell 14 Å wide. The electrons' smearing of 0.4 eV, with which the phonons were calculated, can hide a weak charge-density wave. For the sums over the Fermi surface, the phonons and their coupling were interpolated onto a much denser mesh.", "The resistivity that is given without an axis is the inverse of the conductivity's mean over directions, the mean free path is a mean too, and the plasma energy a root mean square.", "In our tests on 20 superconductors, λ in r²SCAN was typically 1.5 times the value inferred from experiment."], "caution": "Some of these results are doubtful; see the notes after them.", "structure": {"cell": {"a": 4.559, "c": 8.394}, "sites": [["La", "2a", 0, 0, 0], ["Cu", "2c", "1/3", "2/3", 0.25], ["Sn", "2d", "1/3", "2/3", 0.75]], "relaxed_in": "r²SCAN", "starting_structure": "a calculated one from the Materials Project"}, "values": {"resistivity_300K_microohm_cm": 33, "resistivity_by_axis_300K_microohm_cm": {"a": 25, "c": 98}, "resistivity_rise_300K_percent_per_K": 0.35, "resistivity_77K_microohm_cm": 6.5, "resistivity_of_8nm_wire_along_best_of_three_axes_300K_microohm_cm": null, "current_weighted_mean_free_path_300K_nm": 22, "drude_lifetime_300K_fs": 36, "electronic_thermal_conductivity_by_wiedemann_franz_300K_W_per_m_K": 22, "plasma_energy_eV": 2.0, "plasma_energy_by_axis_eV": {"a": 2.3, "c": 1.2}, "root_mean_square_fermi_speed_1e6_m_per_s": 0.49, "states_of_both_spins_at_fermi_level_per_eV_per_atom": 0.16, "electron_phonon_coupling_lambda": 0.11, "transport_electron_phonon_coupling": 0.12, "phonon_energy_below_which_half_of_the_transport_coupling_lies_meV": 12, "phonon_energy_below_which_half_of_the_resistivity_at_77K_lies_meV": 11}, "ground_state": {"method": "r²SCAN", "program": "dft", "energy_above_hull_meV_per_atom": 0, "magnetic_order": "none"}, "notes_on_the_results": {"notes": ["A separate calculation in PBEsol, with spin–orbit coupling, found an imaginary harmonic phonon, of 6.8i meV. So the crystal may distort, or its softest phonons may depend much on the method or the meshes, and these values may be well off.", "The density of states is averaged over much less than 0.1 eV, and a mean over that range differs from it.", "In μΩ cm, the resistivity is 1207 times the transport coupling, λ_tr, over the square of the plasma energy in eV, times 0.98 for how fully 300 K excites the phonons, and times 0.99 for the rest: the current favours the states that scatter least, and the bands change within kT of the Fermi level. The rise with temperature and the value at 77 K are by Ziman's formula, which at 77 K lay 10 to 80% above the full Boltzmann equation in our tests.", "A square wire 8 nm wide along a, the best of three directions at right angles, would have 65.8 μΩ cm, if its walls scatter every electron diffusely. That isn't converged, so it isn't among the values.", "The mean free path isn't scaled to the converged plasma energy, and its convergence with the mesh for the Fermi surface wasn't checked. With an eighth of the points on the mesh for the Fermi surface, the resistivity comes out 12% lower, and changes by up to 13% along single directions, and the wire's differs by 147%. That is usually mostly the coarser mesh's own error, and no error bar. The density of states on the mesh for the Fermi surface is 4% below the converged one, so λ is probably about as much too low. The figure that is given for the states at the Fermi level is the converged one, and not the mesh's. The phonons' own mesh wasn't refined. At q = (0.5, 0, 0) and q = (0.5, 0, 0.5) in the reciprocal axes of the cell that is given, where a distortion would double the primitive cell, the phonons are merely interpolated, so an instability there could be missed.", "The remaining notes are on the crystal's structure and ground state.", "Learned potentials relaxed some other structures of this formula and put them higher, and DFT didn't calculate them, so one may still be lower."]}, "run_times": {"this_property": ["r²SCAN single point, 2 runs (6 atoms): 4 s (75 k-points) and 10 s (726 k-points) on 4 vCPUs (AMD EPYC).", "r²SCAN relaxation (6 atoms, 320 k-points, 2 steps): 9 s on 4 vCPUs (AMD EPYC).", "r²SCAN DFPT electron–phonon coupling with its ground state, Boltzmann resistivity and Eliashberg equations (6 atoms, 144 k-points, 18-point q-mesh, 3,888-point fine k- and q-mesh): 40 min on 16 vCPUs (AMD EPYC).", "Together these used 11 vCPU-hours."]}}